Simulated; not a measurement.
{"film": "amorphous InGaZnO₄ of low density (5.24 g/cm³)", "defect": "one H in an oxygen vacancy", "method": "Plane-wave PAW DFT in VASP 6.6.1, with the potentials In_d, Ga_d_GW, Zn, O and H, at 450 eV, in a periodic amorphous cell of about 72 metal atoms, made self-consistent at the one k-point (¼, ¼, ¼). Each run begins with a rough one in PBEsol, which in a charged cell gives a BRMIX warning, as it starts from neutral atoms. Every run is a single point at a structure that r²SCAN relaxed in our DFT code, in a cell that a learned potential had quenched. A defect's structure is a minimum from a search about one site. It needn't be the lowest there, nor its charge the stable one. The cell has one defect for about 100 O, and a uniform background cancels any charge. Its O are matched to the perfect film's by the least movement, which also names any vacant site, and a distance from the defect is from the nearest of that site and its H. r²SCAN and LAK are meta-GGAs, and HSE06 is a screened hybrid. A shift is a core electron's binding energy, as XPS sees it, less its element's mean in the perfect cell. An initial-state shift has no hole, and is that of the depth of r²SCAN's 1s level, for the metals too. A shift with the hole comes from the cost in total energy of taking an electron from one atom's O 1s, In 3d, Ga 2p or Zn 2p shell and out of the cell, while the valence electrons relax, without spin, and the atoms and the other core electrons are held. That cost less the 1s level's depth is set against its mean over eight O, or two atoms of that metal, drawn at random from the perfect cell, and the difference is added to the initial-state shift. A defect's cell is aligned with the perfect one on the levels of the half of the atoms that lie furthest from the defect. The atoms described are any hydroxyl's O, the nearest metal to any H on metal and, where electrons are trapped, the nearby metal or pair of metals whose spheres gain most s electrons in r²SCAN. Beside an H, those must also match the metals that hold the electrons in our DFT code. If that leaves no O or no metal, the most changed one is added, which is that within 4 Å whose 1s level the defect moves most, up or down. In, Ga and Zn count as bonded to O within 2.65, 2.35 and 2.5 Å, and to H within 2.45, 2.2 and 2.25, and H to O within 1.3.", "film's_making": "The film is modelled by 8 cubic, periodic and stoichiometric cells of 168 atoms, with no surface and no hydrogen of their own. A learned potential cooled each from a melt, at 10 K/ps from 1,900 to 700 K, in a swollen box that it then released, which left it less dense, with wider voids. r²SCAN relaxed the cells to zero pressure, though a cube keeps a shear stress of about 1 GPa, and aged them: it put a vacancy (neutral, and +2) or a proton at each O, or a hydride beside each metal atom, relaxed, undid that and relaxed again, and kept any form that was over 0.04 eV lower with no O–O or metal–metal bond. A wider search can still find lower ones. A sputtered or ALD film isn't made so, and its structure may differ.", "known_errors": "An initial-state shift can have the wrong sign beside a defect: in our first 450 or so defects, r²SCAN's hole added 0.4 to 1.0 eV at a hydroxyl, and took 0.3 to 1.0 eV from a metal with trapped electrons, 0.2 ± 0.1 from a hydride's metal and 0.1 ± 0.2 from an O beside a vacancy. Beside a charged defect that was alone, with no free carriers, the shifts would be roughly 0.2 eV higher for each positive charge and lower for each negative one, which can be 100% of them, and that isn't added. The few drawn atoms leave the zero of the shifts with a hole unsure by about 0.04 eV, or 8% of a shift of 0.5 eV. In five defects' cells, a cutoff of 600 eV or four k-points moved r²SCAN's shifts by at most 0.01 eV, or 2% of their mean size. Between gases, such shifts were within about 5% of those of PySCF with all electrons, though each metal had only two or three gases. No larger cell was tried, and no second code has repeated a film.", "lab_check": "Against hydroxyls' measured O 1s shifts in eight crystalline hydroxides and oxyhydroxides, r²SCAN's were 14% (0.16 eV) off on average, mostly too small, which passes our bar of 25%. LAK's and HSE06's were 12% off. In amorphous InGaZnO₄, ZnGa₂O₄ and ZnAl₂O₄, seven separations of O 1s from a metal's line, less the same in that metal's own oxide, were 92% (0.23 eV) off in r²SCAN, which misses that bar, though the sources themselves scatter by 0.1 to 0.3 eV. The shifts of metal–metal bonds in GaSe and InSe had the right sign and were 33% too small, but are too few for a test. No shift at a vacancy or a hydride was checked.", "series": "XPS shifts: single H atoms in oxygen vacancies in amorphous InGaZnO₄ of low density (5.24 g/cm³)", "cell": {"name": "cell 2, site 117, from a later search", "atoms_with_no_defect": "In24 Ga24 Zn24 O96", "side_Å": 13.11, "film's_density_g/cm³": 5.24}, "charge": "−1", "hydrogen_is": "H on metal", "metals_about_the_vacant_site_in_the_perfect_film": "In2Zn2", "atoms_within_4_Å_of_the_defect_or_described_below,_by_their_numbers_in_this_cell,_xyz_in_Å": "the vacant site: -0.50 1.95 1.67; H 167: 0.00 0.00 0.00; In 7: -0.27 3.26 2.59; Zn 54: -1.37 0.87 -0.15; Zn 65: 1.26 1.04 0.69; In 4: -0.85 0.48 2.95; O 104: -2.14 -0.25 1.37; O 154: 2.43 -0.14 -0.83; O 156: 1.41 0.24 2.43; O 74: 1.23 2.26 -0.85; In 21: -1.31 -2.21 0.98; O 128: -1.58 2.70 -0.88; O 95: 0.68 -2.82 0.62; O 123: -2.65 0.41 -1.50; O 106: -1.57 4.83 1.93; Ga 46: 2.10 1.11 -2.15; O 116: 1.48 4.43 2.22; O 72: -2.50 3.20 3.96; In 12: 1.66 -1.83 2.35; Ga 27: 0.00 3.61 -1.28; O 147: 0.01 0.80 4.84; O 135: -0.47 -1.73 2.98; O 76: -2.29 -2.55 -0.84; Zn 69: 2.79 -1.97 -0.97; O 143: 0.28 3.94 4.54; O 85: -2.61 0.10 4.20; O 134: 3.26 2.01 0.94; Ga 47: 1.80 0.69 4.47; Ga 40: -3.12 4.59 2.93; Zn 53: 3.88 0.10 0.59", "about_this_form": ["Its H is bonded as at charge +1, and metals nearby trap the two further electrons. Except in Ga-rich films with no In, such forms nearly always lie over their site's form at +1 in HSE06, even with the Fermi level at the conduction edge."], "atoms": [{"line": "O 1s of atom 72", "is": "the most changed O within 4 Å", "neighbours_(and_how_many_O_each_metal_has)": "Ga at 1.84 Å (4 O), Zn at 1.99 Å (4 O), In at 2.11 Å (5 O), In at 2.61 Å (4 O)", "from_the_defect_Å": 3.28, "in_the_perfect_film": "Ga at 1.88 Å (4 O), Zn at 2.06 Å (4 O), In at 2.15 Å (5 O), In at 2.29 Å (5 O)", "moved_from_there_Å": 0.18, "initial-state_shift_in_r²SCAN_eV": -0.35, "of_which_the_change_from_the_perfect_film_eV": -0.44, "shift_with_the_hole_eV": {"r²SCAN": -0.44, "LAK": -0.47, "HSE06": -0.48}}, {"line": "Zn 2p of atom 54", "is": "the nearest metal to an H on metal", "neighbours": "O at 1.91, 1.98 and 2.05 Å; H at 1.62 Å; nearest metal Zn at 2.76 Å", "from_the_defect_Å": 1.62, "in_the_perfect_film": "O at 1.94, 1.99, 1.99 and 2.02 Å; nearest metal Ga at 2.80 Å", "moved_from_there_Å": 0.66, "initial-state_shift_in_r²SCAN_eV": 0.28, "of_which_the_change_from_the_perfect_film_eV": 0.35, "shift_with_the_hole_eV": {"r²SCAN": -0.15, "LAK": -0.24, "HSE06": -0.19}}, {"line": "In 3d of atom 7", "is": "a metal with a share of the trapped electrons", "neighbours": "O at 2.14, 2.14, 2.14 and 2.61 Å; nearest metal In at 2.86 Å", "from_the_defect_Å": 1.62, "in_the_perfect_film": "O at 2.05, 2.06, 2.06, 2.09 and 2.29 Å; nearest metal Zn at 2.96 Å", "moved_from_there_Å": 0.45, "s_electrons_gained_in_r²SCAN": 0.16, "initial-state_shift_in_r²SCAN_eV": -0.25, "of_which_the_change_from_the_perfect_film_eV": 0.12, "shift_with_the_hole_eV": {"r²SCAN": -0.79, "LAK": -0.79, "HSE06": -0.87}}, {"line": "In 3d of atom 4", "is": "a metal with a share of the trapped electrons", "neighbours": "O at 2.10, 2.17, 2.20, 2.24 and 2.32 Å; nearest metal In at 2.86 Å", "from_the_defect_Å": 1.98, "in_the_perfect_film": "O at 2.08, 2.15, 2.15, 2.16, 2.16 and 2.28 Å; nearest metal Zn at 3.03 Å", "moved_from_there_Å": 0.23, "s_electrons_gained_in_r²SCAN": 0.05, "initial-state_shift_in_r²SCAN_eV": -0.26, "of_which_the_change_from_the_perfect_film_eV": 0.31, "shift_with_the_hole_eV": {"r²SCAN": -0.68, "LAK": -0.71, "HSE06": -0.78}}], "other_atoms_within_4_Å": {"columns": "the atom (and its neighbours), its distance from the defect in Å, its initial-state shift in r²SCAN, and the change in that from the perfect film, in eV", "rows": ["Zn 65 (4 O and 1 H, was 4 O) 1.77 0.59 0.45", "O 104 (In3Zn) 2.56 -0.25 -0.09", "O 154 (GaZn3, was GaZn2) 2.57 0.20 0.23", "O 156 (In2GaZn) 2.67 -0.15 -0.02", "O 74 (Ga3Zn, was Ga2Zn) 2.71 0.29 0.18", "In 21 (5 O) 2.75 -0.12 -0.05", "O 128 (Ga2Zn) 2.86 -0.38 0.23", "O 95 (In2Ga) 2.96 -0.07 -0.07", "O 123 (InGaZn) 3.07 -0.55 -0.04", "O 106 (InGa2) 3.08 -0.15 -0.17", "Ga 46 (4 O) 3.20 0.02 0.22", "O 116 (InGaZn) 3.22 -0.42 -0.37", "In 12 (6 O, was 5 O) 3.41 -0.12 -0.01", "Ga 27 (4 O) 3.41 0.23 0.06", "O 147 (InGaZn) 3.42 -0.69 -0.28", "O 135 (In4) 3.48 -0.42 -0.12", "O 76 (In2Zn) 3.53 -0.47 0.03", "Zn 69 (4 O) 3.55 0.53 0.10", "O 143 (In2Zn) 3.59 -1.05 -0.30", "O 85 (In2Zn2) 3.78 -0.45 -0.15", "O 134 (Ga2Zn2) 3.84 0.31 -0.39", "Ga 47 (5 O) 3.85 -0.22 -0.11", "Ga 40 (4 O) 3.93 -0.16 -0.22", "Zn 53 (5 O) 3.93 0.01 0.02"]}, "initial-state_shifts_in_r²SCAN_of_the_cell's_95_O": {"mean_change_from_the_perfect_film_of_the_16_within_4_Å_eV": -0.11, "greatest_eV": {"here": 1.0, "at_the_same_sites_in_the_perfect_film": 0.97}, "number_over_+0.8_eV": {"here": 1, "at_the_same_sites_in_the_perfect_film": 1}}, "rough_addition_to_the_shifts_beside_the_defect_if_it_were_alone,_with_no_background_or_free_carriers,_as_a_point_charge_in_the_film's_calculated_static_permittivity_eV": -0.26, "mean_seconds_for_one_hole_on_16_vCPUs,_with_the_last_two_starting_from_r²SCAN's_orbitals": {"the start in PBEsol": 240, "r²SCAN": 407, "LAK": 504, "HSE06": 2971}, "run_times": ["r²SCAN ground state, with core levels and field gradients, in VASP, 2 runs (168 atoms): 1,088 to 1,291 s each on 16 vCPUs (AMD EPYC).", "single points with a core hole in r²SCAN, then LAK, then HSE06, in VASP, 4 runs (168 atoms): 2,842 to 5,260 s each on 16 vCPUs (AMD EPYC, Intel Xeon).", "LAK ground state, with core levels and field gradients, in VASP (168 atoms): 986 s on 16 vCPUs (AMD EPYC).", "HSE06 ground state, with core levels and field gradients, in VASP (168 atoms): 3,604 s on 16 vCPUs (AMD EPYC)."]}